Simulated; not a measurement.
{"formula": "KPrS2", "space_group": "R-3m", "property": "orbital make-up of the electronic states", "method": {"name": "r²SCAN+rVV10, with Löwdin's projections of the states", "program": "our DFT code", "known_error": "In our tests on 61 crystals, our DFT code and VASP agreed within 0.05 eV on a centre and 1 point on a share nine times in ten, but another choice of orbitals often changes a share by 10 to 60% of itself, and typically moves a centre by 0.1 eV, or by 0.3 for an early metal's d and 0.7 for a metal's p."}, "notes": ["Our DFT code projects the states on free atoms' orbitals, made orthogonal by Löwdin's method, and our own script averages over energy, so counts and shares are approximate.", "A shell's centre is the mean energy of the middle 80% of its filled states, over all its element's atoms, and its marks are the means around their 10% and 90% points. Its count includes its share of the bonds, so a formally empty shell has one too.", "Energies are from the valence-band top, and states are counted down to −17 eV. A shell may have gaps between its marks, so its centre is a mean and needn't be a level. Weight in a distant band can pull a mark far out, and the centre too.", "The shares of the highest filled and the lowest empty state are means over any states that are degenerate with them. Those within 0.3 eV can differ, since a flatter band nearby can outweigh that state.", "The rest of the states lies in shells that aren't named, such as most elements' outer s, or in no orbital, as between the atoms. Most metals' empty p shells aren't projected on, so their neighbours' counts and shares take in part of that weight.", "The d shell of Pr is wide enough to take in part of the neighbours' states, so its weight in the filled states can be too high.", "The remaining notes are on the crystal's structure and ground state.", "Pr is calculated as trivalent, with its 4f electrons held in the core, so their moment and levels are left out. Its PAW file is pslibrary's, regenerated with an added f projector that was set by agreement with VASP.", "The gap in r²SCAN+rVV10 is usually too narrow, but the 4f levels that are left out, above all Pr's and Tb's, can really lie inside a wide gap, and make the real one narrower still."], "caution": "The crystal's structure or ground state is in some doubt; see the notes after the results.", "structure": {"cell": {"a": 4.206, "c": 21.872}, "sites": [["K", "3a", 0, 0, 0], ["Pr", "3b", 0, 0, 0.5], ["S", "6c", 0, 0, 0.2375]], "relaxed_in": "r²SCAN+rVV10", "starting_structure": "a measured one from the Crystallography Open Database"}, "values": {"filled_shells": {"K 3p": {"electrons_per_atom": 6.0, "centre_eV": -12.53, "lower_mark_eV": -12.7, "upper_mark_eV": -12.3}, "Pr 5d": {"electrons_per_atom": 1.8, "centre_eV": null, "lower_mark_eV": null, "upper_mark_eV": -1.0}, "S 3p": {"electrons_per_atom": 4.9, "centre_eV": -1.19, "lower_mark_eV": -2.1, "upper_mark_eV": -0.4}}, "shares_within_0.3_eV_of_the_valence_band_top_percent": {"S 3p": 96, "Pr 5d": 2, "the rest": 3}, "shares_within_0.3_eV_of_the_conduction_band_bottom_percent": {"Pr 5d": 76, "S 3p": 9, "the rest": 14}, "shares_of_the_highest_filled_state_percent": {"S 3p": 98, "the rest": 2}, "shares_of_the_lowest_empty_state_percent": {"Pr 5d": 77, "S 3p": 8, "the rest": 15}}, "ground_state": {"method": "r²SCAN+rVV10", "program": "our DFT code", "energy_above_hull_meV_per_atom": 0, "magnetic_order_without_4f_moments": "none"}, "notes_on_the_results": {"notes": ["Part of Pr 5d lies far down, among the s bands, which pull its lower mark down to −10.1 eV, and can pull its centre too, which comes out at −2.37 eV, so neither is given as a value.", "The highest energy at which K 3p holds most of the states is −12.41 eV, and the next band begins 1.00 eV above that.", "The remaining notes are on the crystal's structure and ground state.", "Learned potentials relaxed some other structures of this formula and put them higher, and DFT didn't calculate them, so one may still be lower."]}, "run_times": {"this_property": ["Our DFT code, r²SCAN+rVV10 single point with density of states (4 atoms, 7×7×7 k-mesh, 16×16×16 k-mesh for the density of states): 8 s on 16 vCPUs (AMD EPYC)."]}}